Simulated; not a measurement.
{"formula": "Ce4RuAt5", "space_group": "C2/m", "property": "Mössbauer parameters", "of": {"nucleus": "99Ru"}, "method": {"name": "r²SCAN+rVV10", "program": "dft", "known_error": "In our tests its isomer shifts missed 11 measured ones by 0.06 mm/s on average, of a range of 1.9."}, "notes": ["The parameters are for atoms at rest. Velocities are for the γ ray of 89.4 keV. The coupling is eQVzz, for the excited level's tabulated quadrupole moment Q of +231 mb (Stone, IAEA, INDC(NDS)-0833, 2021).", "The hyperfine field rests on the calculated magnetic order, leaves out its orbital and dipolar parts, which can be as large, and isn't given as a value. In our tests on two oxides, with parallel spins, it was 0.9 and 2.9 times the measured one.", "The isomer shift is against Ru metal, from the density at the nucleus by a straight line that is fitted to the measured shifts of 11 sites. Four of those are complex ions, which we calculated in salts of our own choice. We haven't compared this nucleus's calculated couplings with measured ones.", "Spin–orbit coupling is left out, which can move the gradients at and beside Ce and At. In our tests it moved some heavy elements' by next to nothing, and Bi's in Bi₂Se₃ by over half.", "The gradients are those of the magnetic state, whose order, uneven filling of the orbitals or slight distortion can give a site a gradient or an asymmetry that the structure's symmetry forbids.", "The remaining notes are on the crystal's structure and ground state.", "Nearly all the compounds of At from which the hull is built are copies of like elements' compounds, so a missing competing phase is likelier than usual.", "r²SCAN leaves the 4f electron of trivalent Ce at the Fermi level, which can make an insulator a metal. A partly filled 4f shell has several states in r²SCAN, and a calculation can end in one that is up to 0.1 eV per atom above the lowest. Spin–orbit coupling, left out unless a result names it, is strong in At. In our r²SCAN tests it raised four astatides' formation energies by 0.2 eV per At atom, lowered KAtF₄'s by as much, and narrowed the astatides' gaps by up to 0.9 eV.", "Beside the open 4f shell of trivalent Ce, Eu or Yb, the gap in r²SCAN+rVV10 usually opens at the 4f levels, and was 4 to 8 times too narrow in our tests on five oxides.", "r²SCAN+rVV10 can choose the wrong magnetic order, or give one to a crystal that really has none."], "caution": "The crystal's structure or ground state is in some doubt; see the notes after the results.", "values": {"sites": {"Ru": {"isomer_shift_mm_per_s": 0.57, "quadrupole_coupling_mm_per_s": 1.1, "Vzz_1e21_V_per_m2": 14.2, "asymmetry": 0.31, "Vzz_axis": "towards a neighbouring Ce", "contact_hyperfine_field_T": null}}}, "structure": {"cell": {"a": 19.76, "b": 4.381, "c": 9.245, "beta": 103.64}, "sites": [["Ce", "4i", 0.138, 0, 0.0706], ["Ce", "4i", 0.5005, 0, 0.2081], ["Ru", "2a", 0, 0, 0], ["At", "2c", 0, 0, 0.5], ["At", "4i", 0.326, 0, 0.1801], ["At", "4i", 0.3278, 0, 0.6496]], "relaxed_in": "r²SCAN+rVV10", "starting_structure": "a guess, made by putting other elements into another crystal's structure, with its cell estimated from like compounds, by learned potentials and a fit to DFT's volumes"}, "ground_state": {"method": "r²SCAN+rVV10", "program": "dft", "energy_above_hull_meV_per_atom": 0, "magnetic_order": "antiferromagnetic"}, "notes_on_the_results": {"notes": ["At Ru the calculation gives a contact hyperfine field of size 14.4 T.", "By Löwdin's projections, Ru's d orbitals hold 7.43 electrons, and dxy + dx²−y² − (dxz + dyz)/2 − dz² is +0.14, with z along the axis of Vzz. These counts move charge from anions to cations, so they compare only between sites with like neighbours, and to about 0.03 electron. A positive imbalance makes Vzz more positive, but uneven p orbitals, which aren't counted, often outweigh it.", "The remaining notes are on the crystal's structure and ground state.", "The crystal's strongest bonds, judged by their lengths, formed layers before its relaxation, and now form a three-dimensional network.", "Two compounds that might be among its lowest competing phases, Ce₃RuAt₃ (structure by analogy, space group P2_1/m, with 14 atoms in its primitive cell) and Ce₆RuAt₁₀ (structure by analogy, space group P-1, with 17 atoms in its primitive cell), went uncalculated, so the energy above the hull may be too low.", "Relaxing the crystal in its magnetic order failed or led to another order, so its structure is not its own minimum.", "A further run with spin–orbit coupling ended with markedly other moments than the ground state's, which may or may not be the coupling's doing."]}, "run_times": {"this_property": ["r²SCAN+rVV10 single point with electric field gradients, with its SCF unconverged, 2 runs (20 atoms, 60 k-points, spin-polarised): 22 to 48 min each on 16 vCPUs (Intel Xeon).", "r²SCAN+rVV10 single point with electric field gradients (20 atoms, 60 k-points, spin-polarised): 92 min on 32 vCPUs (Intel Xeon).", "r²SCAN+rVV10 single point, with its SCF unconverged (20 atoms, 60 k-points, spin-polarised): 6.8 min on 16 vCPUs (AMD EPYC).", "r²SCAN+rVV10 single point (20 atoms, 60 k-points, spin-polarised): 49 min on 32 vCPUs (AMD EPYC).", "Together these used 96 vCPU-hours."]}}